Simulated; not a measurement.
{"formula": "MoS2", "space_group": "P6_3/mmc", "property": "point defect", "of": {"defect": "S vacancy"}, "method": {"name": "r²SCAN+rVV10 supercell at one k-point, searched from several starting structures in PBEsol, corrected for its size, and set against HSE06's band edges, with the energies of the states that are stable or nearly so from a larger supercell of 114 atoms", "program": "VASP 6.6.1, with our DFT code for the band edges and the permittivity, our DFT code for the search for higher spins, and pydefect 0.10.1 for the correction", "known_error": "Seven anion vacancies' levels were 0.6 eV from measured ones on average; formation energies were 0.5 eV off for Schottky and Frenkel pairs, nearly all in halides, and a like calculation of neutral oxygen vacancies was 0.8 eV off; those tests had no larger supercell."}, "notes": ["Charges from +2 to −2 were calculated, in a supercell of 54 atoms whose images lie 9.5 Å apart. There, at one mean-value k-point, away from Γ, VASP relaxed nine defect structures with PBEsol, and then, with r²SCAN+rVV10, the best at each charge that the defect held. A relaxation stops, often at its first step in the second functional, once it is predicted to gain under 4 meV more in the first or 8 meV in the second, and that gain is counted. One that runs out of steps may have up to 50 meV left. The size correction (after Kumagai and Oba) uses a static permittivity of 5.6 to 14.8 by axis."], "caution": "Some of these results are doubtful; see the notes after them.", "values": {"host_band_gap_eV": 1.44, "stable_charges": [0, -1], "transition_levels": [{"charges": "0/-1", "above_valence_band_eV": 0.96, "below_conduction_band_eV": 0.48}], "formation_energy_with_fermi_level_at_valence_band_top_eV": {"0": 1.53, "-1": 2.49, "-2": 4.02}, "formation_energy_with_fermi_level_in_mid_gap_eV": 1.53, "growth_for_these_energies": {"favours_the_defect": "most", "chemical_potentials_from_elements_at_0_K_eV": {"S": -1.48}, "in_equilibrium_with": ["elemental Mo"]}, "opposite_growth": {"chemical_potentials_from_elements_at_0_K_eV": {"S": 0.0}, "in_equilibrium_with": ["elemental S"], "adds_to_formation_energy_eV": 1.48}, "unpaired_electrons": {"0": 0, "-1": 1}, "capture_of_a_carrier": {"charge_before": -1, "captures": "hole", "zero_phonon_line_eV": 0.96, "relaxation_energy_eV": 0.07, "mean_phonon_energy_meV": null, "huang_rhys_factor": null, "classical_barrier_to_nonradiative_capture_eV": null, "emission_peak_if_radiative_eV": 0.89, "emission_width_at_300_K_eV": 0.14}}, "structure": {"cell": {"a": 3.176, "c": 12.514}, "sites": [["Mo", "2b", 0, 0, 0.25], ["S", "4f", "1/3", "2/3", 0.1258]], "relaxed_in": "r²SCAN+rVV10", "starting_structure": "a calculated one from the Materials Project"}, "ground_state": {"method": "r²SCAN+rVV10", "program": "our DFT code", "energy_above_hull_meV_per_atom": 5, "magnetic_order": "none"}, "notes_on_the_results": {"notes": ["The perfect crystal gains by a distortion that a defect or a carrier set off in another calculation, so it is probably unstable at 0 K, and these numbers are for the undistorted form.", "Aligned by the mean electrostatic potential, HSE06's valence-band top lies 0.28 eV below r²SCAN+rVV10's, and its conduction-band bottom 0.11 eV above r²SCAN+rVV10's, whose gap is 1.05 eV with the supercell's settings. Unless it is said below, a deep level stays put while those edges move, so its depth changes by that edge's shift.", "With r²SCAN+rVV10, VASP also relaxed the states that are stable or nearly so in a larger supercell, of 114 atoms whose images lie 13.8 Å apart, and corrected them likewise. That changed their energies by −0.09 eV at 0, −0.15 eV at −1 and −0.22 eV at −2. The results include those changes, while the structures, the relaxation that follows a capture and any other state's energy are the first cell's. Counting from the valence-band top, the first cell alone gave (0/−1) at 1.03 eV.", "At a charge of 0, its 3 nearest Mo (at first 2.40 Å away) move about 0.05 Å inwards. At a charge of −1, with one unpaired electron and 56% of the atoms' spin on one Mo, its 3 nearest Mo (at first 2.40 Å away) move by under 0.05 Å on average.", "Where a closed shell's last filled and first empty orbitals lay close in energy and were at least partly localised, our DFT code relaxed it in r²SCAN+rVV10 both without spin and as a triplet, in the first supercell. For the charge of −2, where they lay 0.09 eV apart, the triplet was then relaxed in VASP too, and there it lies 0.04 eV lower than the closed shell, and so takes its place. So the spin at −2 is unsure in r²SCAN+rVV10. The spins' order may differ in the larger supercell, where they weren't compared. No state with opposed spins and no net moment was sought.", "At a charge of −1 the defect can capture a hole from the valence-band top, which frees 0.96 eV. The atoms then move, by 1.1 amu^½ Å in mass-weighted distance, and give 0.07 eV to phonons, so the emission peaks at 0.89 eV. They relax too little within the cell for the phonons' energy to be told from noise, but by a classical estimate the band is 0.14 eV wide at half its height at 300 K. As it came, that energy is 28 meV, for a Huang–Rhys factor of 2.6, which is only for information. The two states' parabolas cross 2.7 eV up, which is the classical barrier to capture without light. Any error in HSE06's gap passes into these energies. With so little relaxation the barrier can't be told from noise either. In our tests in GaN, this method's emission peaks were 0.15 to 0.9 eV too low.", "The remaining notes are on the crystal's structure and ground state.", "The crystal lies 5 meV per atom above another structure of this formula, a measured one (COD 1531960) in space group P6_3/mmc too but with its atoms arranged differently.", "At its size, the gap in r²SCAN+rVV10 is typically 20 to 40% too narrow, by our tests, and can be under half the real one."]}, "run_times": {"this_property": ["Our DFT code, r²SCAN single point, 2 runs (6 atoms): 3 s (98 k-points) and 3 s (432 k-points) on 4 vCPUs.", "Our DFT code, r²SCAN single point with band energies, 4 runs (6 atoms): from 3 s (98 k-points, bands at 6 k-points) to 6 s (243 k-points, bands at 4 k-points) on 4 vCPUs, summing to 18 s.", "Our DFT code, HSE06 single point with band energies (6 atoms, 243 k-points, bands at 3 k-points): 27 s on 16 vCPUs (AMD EPYC).", "Our DFT code, r²SCAN DFPT Γ-point phonons, permittivity and Born charges with their ground state (6 atoms, 243 k-points, 243-point k-mesh for the density and further k-points of its own for the field's response): 13 s on 16 vCPUs (AMD EPYC).", "pydefect, finite-size charge corrections, 14 runs: 2 to 3 s each on 4 vCPUs (AMD EPYC), summing to 35 s.", "Our DFT code, r²SCAN+rVV10 relaxation of a supercell's atoms, to compare its spins, 2 runs (53 atoms, 1 k-point): 44 s (2 steps) and 4.0 min (spin-polarised, 3 steps) on 4 vCPUs (Intel Xeon).", "Its runs, timed or not, include those on the perfect crystal, and any on an element, but not those behind its hull of competing phases."]}}